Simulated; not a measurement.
{"formula": "AgGaTeSe", "space_group": "Cc", "property": "surface energy and band edges", "of": {"face": "(1 1 0)", "terminations": ["Ag, with Te at 0.65 Å beneath it as cut", "Te, with Ga at 0.66 Å beneath it as cut"]}, "method": {"name": "r²SCAN+rVV10 on a slab, with HSE06 for the band edges that are marked so", "program": "dft", "known_error": "In our tests on ten faces, ionisation energies were on average 0.4 eV off in HSE06 and 0.8 in r²SCAN, and up to 1.1 and 1.7 too low (MgO), and seven faces' affinities 0.3 and 0.4 eV off on average, and up to 0.9 and 1.2; the surface energy is untested."}, "notes": ["The cut breaks 5.0 Ag–Te (2.77 Å), 2.5 Ag–Se (2.64 Å) and 2.5 Ga–Te (2.62 Å) bonds per nm², for the two new faces together.", "The slab's two sides differ, so its energy and stress are their means, and any pair of numbers is in the order of the terminations.", "The slab is bare and stoichiometric. A learned potential (PET-OMat) chose its cut and starting positions, from which r²SCAN+rVV10 relaxed it, with its middle held. A reconstruction may have been missed.", "The values leave out spin–orbit coupling.", "The remaining notes are on the crystal's structure and ground state.", "r²SCAN+rVV10 puts Cu's and Ag's filled d levels too high, so such a compound's gap is typically 0.6 to 1.1 eV too narrow, and can close."], "caution": "Some of these results are doubtful; see the notes after them.", "values": {"mean_surface_energy_J_per_m2": 0.44, "ionisation_energy_eV": [5.24, 5.3], "electron_affinity_eV": [4.46, 4.52], "ionisation_energy_hse06_eV": [5.52, 5.61], "electron_affinity_hse06_eV": [4.23, 4.31], "mean_tensile_surface_stress_averaged_over_directions_N_per_m": 0.4, "outer_atoms_move_out_from_slab_middle_A": [{"Ag": -1.01}, {"Te": -0.03}]}, "structure": {"cell": {"a": 8.706, "b": 8.704, "c": 7.113, "beta": 126.12}, "sites": [["Ag", "4a", 0, 0.135, 0], ["Ga", "4a", 0.0229, 0.3848, 0.4991], ["Te", "4a", 0.152, 0.1351, 0.7505], ["Se", "4a", 0.1268, 0.3899, 0.2485]], "relaxed_in": "r²SCAN+rVV10", "starting_structure": "a calculated one from the Open Quantum Materials Database", "slab": {"atoms": 32, "thickness_A": 21.9, "surface_cell": {"a": 6.16, "b": 7.11, "gamma": 114.6}}}, "ground_state": {"method": "r²SCAN+rVV10", "program": "dft", "energy_above_hull_meV_per_atom": 12, "magnetic_order": "none"}, "notes_on_the_results": {"notes": ["Relaxing forms new Ag–Ag bonds of 2.92 Å.", "It moves Ag atoms by up to 1.2 Å, so the values are of a face that has rearranged, and may no longer end as it was cut.", "Another cut of this face gives 0.46 J/m², as the mean of its two sides."]}, "run_times": {"this_property": ["The learned potential PET-OMat, first guess at the structure, which DFT may not use (8 atoms): 9 s on 4 vCPUs (AMD EPYC).", "The learned potential PET-OMat, screening and relaxations of candidate slabs, 3 runs (at most 128 atoms): from 56 s (1 face) to 3.8 min (14 faces) on 16 vCPUs (Intel Xeon), summing to 5.8 min.", "r²SCAN+rVV10 relaxation in a fixed cell, 12 runs (16 k-points, cell with vacuum): from 68 s to 2.1 min (both of those: 24 atoms, 6 steps) on 16 vCPUs (Intel Xeon), summing to 19 min.", "r²SCAN+rVV10 single point, 20 runs (cell with vacuum): from 19 s (24 atoms, 9 k-points) to 2.0 min (40 atoms, 16 k-points) on 16 vCPUs (Intel Xeon), summing to 16 min.", "r²SCAN+rVV10 single point, 5 runs: from 30 s (8 atoms, 128 k-points) to 67 s (24 atoms, 9 k-points, cell with vacuum) on 4 vCPUs (Intel Xeon), summing to 4.3 min.", "r²SCAN+rVV10 single point with band energies, 6 runs (bands at 20 k-points, cell with vacuum): from 70 s (32 atoms, 20 k-points) to 3.4 min (40 atoms, 16 k-points) on 16 vCPUs (Intel Xeon), summing to 13 min.", "r²SCAN+rVV10 single point with band energies, 2 runs (8 atoms, bands at 1 k-point): 16 s (80 k-points) and 24 s (75 k-points) on 4 vCPUs (Intel Xeon).", "HSE06 single point with band energies (8 atoms, 75 k-points, bands at 2 k-points): 35 s on 16 vCPUs (Intel Xeon).", "HSE06 single point, 6 runs (24 atoms, 9 k-points, cell with vacuum): 2.0 to 3.0 min each on 16 vCPUs (Intel Xeon), summing to 14 min.", "Together these used 18 vCPU-hours.", "These runs were for 6 cuts of its faces together."]}}